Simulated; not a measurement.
{"material": "amorphous Zr₅₇Hf₄₃ oxide", "nominal_atomic_percent": {"Hf": 14.33, "O": 66.67, "Zr": 19.0}, "how_its_cells_were_made": "The learned potential PET-MAD-S 1.6 cooled 6 melts of about 100 atoms (starting temperature 4000 to 4500 K) at 95 to 270 K/ps, with its pressure corrected to DFT's, to 45% of their starting temperature, and then to 300 K in a few ps. VASP, in r²SCAN+rVV10 without spin, then relaxed each glass's atoms and volume at 0 K. Springs kept the hot anions from pairing. So fast a quench leaves more disorder than a real glass has, and the composition may really crystallise or unmix.", "cells": 6, "density": {"method": "The volume that VASP's r²SCAN+rVV10 gave after the learned potential's quench.", "known_error": "It was 4% from the measured density (root mean square) in 45 oxide glasses and dense films.", "g_per_cm3": 7.27}, "thermal_conductivity": {"method": "Calculated by the harmonic theory of Allen and Feldman, in r²SCAN+rVV10 without spin, by our plane-wave PAW DFT code. That relaxed each cell's atoms again at its volume, to 0.003 eV/Å, and found its force constants by perturbation theory, at 500 eV and Γ. They were interpolated to 4×4×4 wavevectors, with the long-ranged forces of the Born charges. A mode's diffusivity sums its couplings to the others by the heat flux, and we gave that sum's delta function a Gaussian's standard deviation of 1.1 to 1.2 meV, which is four spacings of the lower half of the modes. The modes have Bose–Einstein statistics, and the structure is frozen at every temperature. Anharmonicity, the long free paths of sound waves, any electrons' heat and a film's interfaces are left out.", "known_error": "It usually reads low, and it failed its check on films. For about 55 bulk oxide glasses at room temperature, it gave a median 0.8 of the measured value, and 0.65 to 1.1 for eight in ten. About a quarter of those were measured as diffusivities, which we multiplied by our own heat capacities. For 19 oxide and nitride films the median was 0.8 too, but that range was 0.5 to 1.6, and it predicted the changes between one laboratory's films no better than assuming none. In–Zn and In–Ga–Zn oxides read 0.45 to 0.75, and no oxide of Hf or Zr could be checked. Other temperatures are nearly unchecked, and the cold values can be much lower still, as Si₃N₄'s was at 100 K.", "numerical_tests": "In tests on three to fourteen oxide cells each, other k-points, a higher cutoff or HSE06 moved the value at 300 K by under 2%. Twice the atoms moved Al₂O₃'s by 2%, and SiO₂'s by −1 ± 8%. VASP's force constants, with our own sum, agreed within 3% in two cells.", "cautions": ["Some of these results are doubtful; see the notes after them."], "at_300_k_w_per_m_k": 0.943, "its_standard_error_over_the_cells": 0.01, "by_cell_at_300_k_w_per_m_k": {"1": 0.965, "2": 0.908, "3": 0.96, "4": 0.956, "5": 0.913, "6": 0.955}, "thermal_diffusivity_at_300_k_mm2_per_s": 0.367, "by_temperature_w_per_m_k": {"100 K": 0.449, "150 K": 0.637, "200 K": 0.775, "250 K": 0.873, "300 K": 0.943, "400 K": 1.03, "500 K": 1.08, "600 K": 1.1}, "notes_on_the_results": {"cautions": ["In cells 1 and 2, some interpolated modes away from Γ are imaginary, and are left out."]}}, "minimum_thermal_conductivity": {"method": "Cahill and Pohl's formula, for comparison, with the speeds of sound from Voigt's averages of VASP's r²SCAN+rVV10 elastic constants. For those a learned potential proposed how the ions follow a strain.", "known_error": "For about 75 oxides and nitrides, the value at 300 K was a median 1.0 times the measured one, and 0.7 to 1.6 for eight in ten. Such cells' Young's moduli average about a fifth under the measured ones, so the speeds are probably a tenth low.", "longitudinal_and_transverse_speeds_km_per_s": [5.31, 2.73], "at_300_k_w_per_m_k": 0.99, "at_high_temperature_w_per_m_k": 1.1}, "thermodynamics": {"method": "Our harmonic sums over the same r²SCAN+rVV10 modes of our DFT code, at constant volume.", "known_error": "They weren't checked against measurements. They leave out anharmonicity, expansion, the glass transition and the configurational entropy.", "heat_capacity_j_per_g_k": {"100 K": 0.141, "150 K": 0.217, "200 K": 0.277, "250 K": 0.321, "300 K": 0.353, "400 K": 0.394, "500 K": 0.416, "600 K": 0.43}, "vibrational_entropy_at_300_k_j_per_k_and_mole_of_atoms": 19.5, "zero_point_energy_mev_per_atom": 67.8}, "vibrations": {"method": "Our sums over the same harmonic r²SCAN+rVV10 modes and Allen–Feldman diffusivities of our DFT code, with the cells pooled. A participation ratio is 1 where all atoms share a mode's energy equally.", "known_error": "They weren't checked against measurements. In four cells of various glasses, VASP's wavenumbers agreed within about 5 cm⁻¹ (root mean square). So small a cell describes the lowest band poorly, and overstates a localised mode's participation ratio.", "columns": ["per cent of the modes", "their mean diffusivity in mm²/s", "per cent of the conductivity at 300 K", "their mean participation ratio at Γ", "per cent of the infrared intensity at Γ, by the Born charges of every cell"], "by_wavenumber_per_cm": {"0 to 50": [1.5, 0.967, 5.1, 0.2, 0.2], "50 to 100": [6.5, 0.531, 12.3, 0.24, 0.8], "100 to 150": [9.2, 0.439, 14.0, 0.26, 1.6], "150 to 200": [8.7, 0.406, 11.9, 0.35, 3.7], "200 to 250": [8.8, 0.356, 10.2, 0.39, 8.0], "250 to 300": [8.5, 0.323, 8.6, 0.4, 12.5], "300 to 350": [7.4, 0.301, 6.5, 0.4, 14.8], "350 to 400": [7.4, 0.317, 6.5, 0.38, 15.8], "400 to 450": [7.5, 0.329, 6.4, 0.37, 13.4], "450 to 500": [7.5, 0.32, 5.7, 0.36, 9.7], "500 to 550": [7.0, 0.286, 4.3, 0.33, 7.5], "550 to 600": [5.7, 0.28, 3.1, 0.3, 4.7], "600 to 650": [3.5, 0.25, 1.6, 0.29, 2.3], "650 to 700": [3.4, 0.296, 1.6, 0.32, 1.7], "700 to 750": [3.9, 0.252, 1.4, 0.25, 1.7], "750 to 800": [2.5, 0.165, 0.5, 0.15, 1.0], "800 to 850": [0.9, 0.073, 0.1, 0.07, 0.6], "850 to 900": [0.1, 0.069, 0.0, 0.04, 0.1]}}, "dielectric_response": {"method": "Perturbation theory in r²SCAN+rVV10 by our DFT code, on a shifted 2×2×2 mesh, with the ions' part from the harmonic modes at Γ. One soft mode can dominate that part in a cell, so these are medians over every cell.", "known_error": "These weren't themselves checked against measurements. In 356 oxide cells both constants were a median 2% above those of a method in VASP, whose static constant erred by about 25% against measured oxides. That one was 1.6 to 1.8 times too high for five of nine films with much La or Zr, and only 0.4 to 0.6 of the four highest measured constants, those of Nb₂O₅, SrTa₂O₆, LaLuO₃ and a bismuth borate.", "electronic_dielectric_constant": 4.68, "static_dielectric_constant": 24.8, "mean_born_charges_e": {"Hf": 5.07, "O": -2.56, "Zr": 5.17}}, "notes_on_the_results": {"remarks": ["1 of the 6 melts showed Bragg peaks at first, and ended amorphous only when cooled again, faster."]}, "run_times": ["r²SCAN+rVV10 relaxation, perturbation theory with a field and Allen–Feldman sums in our DFT code, 6 runs (99 to 102 atoms): 610 to 805 s each on 16 vCPUs (AMD EPYC)."]}